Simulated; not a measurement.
{"title": "HF replacing OH on (*Si)₃Si(OH), with a second HF as the proton's relay, on Si(111), with one OH on each top Si atom", "sort": "exchange of an end group", "process": "chemical etching, by neutral molecules or atoms in a vacuum, with no ions, light or solvent", "equation": "(*Si)₃Si(OH) + HF(g) + HF(g) → (*Si)₃SiF + HF(g) + H₂O(g)", "notation": "A star marks an atom that is bound to the rest of the solid, a dot a dangling bond, and (g) one molecule or atom in the gas.", "surface": "Si(111), with one OH on each top Si atom.", "molecules": ["HF, hydrogen fluoride"], "series": [{"series": "A molecule breaks one of a surface atom's bonds (the etchant: HF; the surface: Si(111), with one OH on each top Si atom; the site: 1; the bond: to OH; the atom's end groups: (OH); the atom's bonds to the solid: 3)", "what_changes": "the proton's relay", "here": "HF"}, {"series": "A molecule breaks one of a surface atom's bonds (the etchant: HF; the proton's relay: HF; the atom's end groups: (OH); the atom's bonds to the solid: 3; the kind of bond: an end group's)", "what_changes": "the surface and its site", "here": "Si(111), with one OH on each top Si atom; site 1; (*Si)₃Si(OH); bond to OH"}], "method": {"slab": "The slab was cut from the bulk crystal, with 3 bilayers and an H-capped back. The lowest bilayer and its H are held. The best arrangements from annealing with the learned potential PET-MAD-S were at most 0.01 eV lower in DFT. For this record DFT relaxed all but the 27 held atoms of the slab's 81 (Si₅₄H₁₈O₉), in a periodic cell of 11.53 by 11.53 Å at 120° (1.15 nm²) that is 27.5 Å high. The cell's sides and the held atoms' places were set beforehand, with our DFT code, another plane-wave PAW code.", "dft": "Plane-wave PAW DFT in VASP 6.6.1, with a cutoff of 500 eV, a 2×2 mesh of k-points shifted from Γ by 0.5 and 0.5 of a step, Gaussian smearing of 0.01 eV and a dipole correction. Each gas is one molecule in a box, at the same cutoff. The PAW datasets are VASP's F_GW_new, H_GW, O_GW_new and Si, whose projectors are applied in real space on slabs. Structures were converged on r²SCAN+rVV10's own forces, to 0.03 eV/Å unless a doubt says otherwise, by our optimiser, in which a learned potential only chooses the next point. Each energy is then a single point from a fresh start, with its total moment held at a whole number. Where a closed shell on a slab had orbitals that polarise easily, or a narrow gap, a start with opposed moments was tried too, and a triplet if that won, if the gap was narrow or, in r²SCAN+rVV10, if one atom had filled and empty levels close together. A molecule with a small gap was tried at other total moments. Other methods began from r²SCAN+rVV10's moments, and on a slab kept an open shell's total. The lowest state is given, and that search can miss a lower one. The values in HSE06-D3(BJ), rev-vdW-DF2 and RPBE are such single points on r²SCAN+rVV10's structures, and not those methods' own minima or saddles. RPBE has no dispersion term, so can put a state that dispersion binds, as it does a large adsorbed molecule, far too high. Short launches in RPBE start each run, seed its spins, and print the charges of r²SCAN+rVV10's orbitals, which they then hold still. Their energies and forces, of which VASP can warn, aren't used. HSE06's exact exchange is on VASP's coarser grid (PRECFOCK = Fast), which by an estimate puts about 1% of such cases off by 0.02 to 0.05 eV, or over 10% of a small value.", "search": "Paths were searched with the potential PET-MAD (PET-MAD-S 1.6, learned from r²SCAN without spin), with D3(BJ) added. From 1 choice of reacting atoms it relaxed 179 poses with the bonds half made, tried to climb from 26 of them to saddles, and drove the bonds from 16 other starts, and found 37 paths, repeats included. 7 of the lowest paths were then tried in DFT. The record gives one that runs downhill from the gas if there is one, and otherwise the lowest, preferring those without side reactions. Each saddle has a negative curvature in DFT, and was followed down on both sides. A lower path, or another reaction altogether, may exist. Any barrier between the gas and the path's start wasn't searched for in DFT. Beside those counts, a second search from 40 new starts, with another learned potential, offered DFT one further path. The path that is given came from it. The lowest product was also sought by a second search, from new starts. Adsorbed forms were then sought again, by 236 relaxations on PET-MAD, this time also keeping those in which a proton passes to a base. DFT relaxed none of the new forms.", "clusters": "A value “on a cluster” is the slab's in HSE06-D3(BJ), plus the named method's less HSE06-D3(BJ)'s on H12F2OSi4, which is cut from each structure around the reacting atoms, with H on its 9 cut bonds. A gas is its own cluster. Those runs are PySCF's, all-electron and scalar-relativistic (X2C), with density fitting and no counterpoise correction. The functionals are in x2c-TZVPPall with added diffuse functions, and the VV10 and rVV10 terms are evaluated on densities that were converged without them. CCSD(T) is on restricted Hartree–Fock orbitals in x2c-TZVPPall, with a frozen core, and without the empty natural orbitals that MP2 and HSE06 hardly fill. MP2 adds those orbitals and the step to x2c-QZVPPall with diffuse functions, without extrapolating. Whatever the cluster leaves out, such as most of a molecule's binding by dispersion, stays the hybrid's. As a test of the cut, the change from r²SCAN+rVV10 to HSE06-D3(BJ) in the barrier differs by 0.04 eV between cluster and slab, or 4% of that value. In six steps of deposition, ωB97M-V's values on a cluster lay a mean 0.07 eV (6%) from its values on the whole slab in our DFT code, mostly binding more, and 0.19 eV (25%) for one adsorption.", "zero_point_terms": "They are harmonic, from the vibrations of 10 atoms at and around the reacting bonds, with all the others held. DFT's are from central differences of 0.03 Å, which soften the turning of an X–H, so that a free H₂'s or HF's reads up to about 200i cm⁻¹. "}, "known_errors": ["Where 17 saddles from the same search were set against experiments, mostly for small molecules on silicon and metals, r²SCAN+rVV10's energy from the gas was off by 0.38 eV on average (70% of their mean size), and too low in 16. Against seven measured activation energies of eliminations from silanes, halodisilanes and germanes in the gas, r²SCAN+rVV10 with zero-point terms was off by 0.18 eV on average (8%), and missed our mark on the changes between like reactions (0.28 eV off, or about 100% of their mean size). On those molecules ωB97M-V (7%) and CCSD(T) (5%) met our marks. The highest step of one atom's removal didn't predict the measured activation energies of eight whole etches of Si and SiO₂, and missed our mark. Three of those, all by halogens or their atoms, had a stage for which no path to a stable product was found, and the other five were off by 0.8 eV on average (about 80%). These checks, and any counts of repeated searches, are from calculations in our DFT code, another code. The quickest 26 of 28 steps that were searched afresh in both codes had the same sort of outcome, though in one a search found only a part of the path. Their r²SCAN+rVV10 barriers and other energies differed by a mean 0.018 eV (under 2%), and by at most 0.05 eV but for two reaction energies (0.13 and 0.28 eV), whose searches probably found different products. The other 2 weren't compared.", "In a random 44 steps with a whole barrier, a harder search from another seed moved that by a mean 0.04 eV (3%), and lowered no highest saddle by over 0.05 eV, but in two it found only a barrier 0.3 or 0.5 eV (5 or 48%) higher. Of eight with a partial or stray path, it lowered one by 1.05 eV (75% of those barriers' mean). Of 11 with no barrier, it gave a saddle in one. ", "Energies are electronic ones, extrapolated to no smearing, with no zero-point, thermal or entropy terms and no spin–orbit coupling. They hold for this slab and coverage, and the slab's size wasn't varied for this case.", "A lower adsorbed form may still lie nearby. "], "doubts": ["The full, ordered layer is an idealised ending.", "Some of these results are doubtful; see the notes after them."], "reacting_bonds": {"mechanism_searched": "The reacting Si atom gains F, and the O atom from which it parts gains H. The proton goes by way of a second HF, which takes it and gives up one of its own.", "site_and_mechanism": "by a relay", "bonds_to_form": ["Si46–F82", "F84–H83", "O64–H85"], "bonds_to_break": ["F82–H83", "F84–H85", "Si46–O64"]}, "outcome": "One saddle was found on the path. The step's largest rise is from the path's end to the products apart.", "values": [{"quantity": "barrier", "definition": "The energy of the saddle less that of the adsorbed complex. The path itself starts 0.45 eV above the latter, and no barrier between those two was calculated.", "eV": {"r²SCAN+rVV10": 1.04, "CCSD(T) on a cluster": 1.25, "HSE06-D3(BJ)": 1.15, "rev-vdW-DF2": 1.0, "RPBE": 1.16, "ωB97M-V on a cluster": 1.09}, "agreement": "The slab's 3 methods with dispersion span 0.15 eV, or 14% of r²SCAN+rVV10's value.", "zero_point_term_to_add_eV": {"r²SCAN+rVV10": 0.02}}, {"quantity": "saddle's energy from the gas", "definition": "The energy of the saddle less that of the reactants apart. It's negative where the saddle lies below the gas's level.", "eV": {"r²SCAN+rVV10": -0.66, "CCSD(T) on a cluster": -0.18, "HSE06-D3(BJ)": -0.37, "rev-vdW-DF2": -0.61, "RPBE": 0.34, "ωB97M-V on a cluster": -0.4}, "agreement": "The slab's 3 methods with dispersion agree on the sign, and span 0.29 eV, or 44% of r²SCAN+rVV10's value. RPBE, without dispersion, has the opposite sign to r²SCAN+rVV10.", "zero_point_term_to_add_eV": {"r²SCAN+rVV10": 0.17}}, {"quantity": "reverse barrier", "definition": "The energy of the saddle less that of the path's end.", "eV": {"r²SCAN+rVV10": 1.09, "CCSD(T) on a cluster": 1.29, "HSE06-D3(BJ)": 1.19, "rev-vdW-DF2": 1.01, "RPBE": 1.39, "ωB97M-V on a cluster": 1.15}, "agreement": "The slab's 3 methods with dispersion span 0.18 eV, or 17% of r²SCAN+rVV10's value.", "zero_point_term_to_add_eV": {"r²SCAN+rVV10": -0.03}}, {"quantity": "largest rise", "definition": "Each method's own largest rise from one state to a later one, between the reactants and the products, among the states that it calculated. In r²SCAN+rVV10 it's from the path's end to the products apart.", "eV": {"r²SCAN+rVV10": 1.44, "CCSD(T) on a cluster": 1.25, "HSE06-D3(BJ)": 1.3, "rev-vdW-DF2": 1.34, "RPBE": 1.16, "ωB97M-V on a cluster": 1.25}, "agreement": "The slab's 3 methods with dispersion span 0.14 eV, or 10% of r²SCAN+rVV10's value.", "zero_point_term_to_add_eV": {"r²SCAN+rVV10": -0.18}}, {"quantity": "adsorption energy", "definition": "The energy of the adsorbed complex less that of the reactants apart. It's negative where the gas binds, before it reacts. Only places near the reacting sites were searched.", "eV": {"r²SCAN+rVV10": -1.69, "CCSD(T) on a cluster": -1.43, "HSE06-D3(BJ)": -1.53, "rev-vdW-DF2": -1.61, "RPBE": -0.83, "ωB97M-V on a cluster": -1.5}, "agreement": "The slab's 3 methods with dispersion agree on the sign, and span 0.16 eV, or 9% of r²SCAN+rVV10's value. RPBE, without dispersion, has the same sign as r²SCAN+rVV10.", "zero_point_term_to_add_eV": {"r²SCAN+rVV10": 0.15}}, {"quantity": "reaction energy", "definition": "The energy of the products apart less that of the reactants apart. It's negative where the step releases energy. The surface after was relaxed from this path's end, and may not be in its lowest form.", "eV": {"r²SCAN+rVV10": -0.31, "CCSD(T) on a cluster": -0.29, "HSE06-D3(BJ)": -0.27, "rev-vdW-DF2": -0.28, "RPBE": -0.37, "ωB97M-V on a cluster": -0.3}, "agreement": "The slab's 3 methods with dispersion agree on the sign, and span 0.04 eV, or 13% of r²SCAN+rVV10's value. RPBE, without dispersion, has the same sign as r²SCAN+rVV10.", "zero_point_term_to_add_eV": {"r²SCAN+rVV10": 0.01}}, {"quantity": "reaction energy before anything leaves", "definition": "The energy of the path's end less that of the reactants apart.", "eV": {"r²SCAN+rVV10": -1.75, "CCSD(T) on a cluster": -1.47, "HSE06-D3(BJ)": -1.56, "rev-vdW-DF2": -1.63, "RPBE": -1.06, "ωB97M-V on a cluster": -1.55}, "agreement": "The slab's 3 methods with dispersion agree on the sign, and span 0.19 eV, or 11% of r²SCAN+rVV10's value. RPBE, without dispersion, has the same sign as r²SCAN+rVV10.", "zero_point_term_to_add_eV": {"r²SCAN+rVV10": 0.19}}, {"quantity": "desorption energy of what leaves", "definition": "The energy of the products apart less that of the path's end. It includes the surface's relaxation afterwards, and no barrier to it was searched for.", "eV": {"r²SCAN+rVV10": 1.44, "CCSD(T) on a cluster": 1.18, "HSE06-D3(BJ)": 1.3, "rev-vdW-DF2": 1.34, "RPBE": 0.68, "ωB97M-V on a cluster": 1.25}, "agreement": "The slab's 3 methods with dispersion agree on the sign, and span 0.14 eV, or 10% of r²SCAN+rVV10's value. RPBE, without dispersion, has the same sign as r²SCAN+rVV10.", "zero_point_term_to_add_eV": {"r²SCAN+rVV10": -0.18}}], "rate_constants": {"about": "log₁₀ of rates in s⁻¹ over one saddle at one site, by harmonic transition-state theory. Each takes its method's energies, and r²SCAN+rVV10's quantum vibrations of the atoms that the zero-point terms cover, with those under 50 cm⁻¹ raised to that. The spread is that of the methods with dispersion. It isn't the whole error, since tunnelling, other paths, anharmonic motion and the other atoms' entropy are left out. None is given where a barrier is too low for the theory, or from a molecule that the method binds by under 3kT. They haven't been checked against measurements, and aren't rates of growth or etching.", "tables": [{"of": "From the adsorbed complex over the saddle. The molecule can desorb instead, so this doesn't rank gases by how readily they react. The products lie above this saddle, so the whole step can be far slower.", "rates": [{"celsius": 25, "log10_per_second": {"r²SCAN+rVV10": -5.1, "CCSD(T) on a cluster": -8.7, "HSE06-D3(BJ)": -7.1, "rev-vdW-DF2": -4.4, "RPBE": -7.3, "ωB97M-V on a cluster": -6.1}, "spread_in_decades": 4.3}, {"celsius": 250, "log10_per_second": {"r²SCAN+rVV10": 2.6, "CCSD(T) on a cluster": 0.5, "HSE06-D3(BJ)": 1.4, "rev-vdW-DF2": 3.0, "RPBE": 1.3, "ωB97M-V on a cluster": 2.0}, "spread_in_decades": 2.5}, {"celsius": 600, "log10_per_second": {"r²SCAN+rVV10": 6.6, "CCSD(T) on a cluster": 5.4, "HSE06-D3(BJ)": 6.0, "rev-vdW-DF2": 6.9, "RPBE": 5.9, "ωB97M-V on a cluster": 6.3}, "spread_in_decades": 1.5}]}, {"of": "Backwards from the path's end over the saddle. The molecule can desorb instead, so this doesn't rank gases by how readily they react.", "rates": [{"celsius": 25, "log10_per_second": {"r²SCAN+rVV10": -5.9, "CCSD(T) on a cluster": -9.2, "HSE06-D3(BJ)": -7.6, "rev-vdW-DF2": -4.6, "RPBE": -11.0, "ωB97M-V on a cluster": -6.9}, "spread_in_decades": 4.6}, {"celsius": 250, "log10_per_second": {"r²SCAN+rVV10": 1.7, "CCSD(T) on a cluster": -0.1, "HSE06-D3(BJ)": 0.8, "rev-vdW-DF2": 2.5, "RPBE": -1.1, "ωB97M-V on a cluster": 1.2}, "spread_in_decades": 2.6}, {"celsius": 600, "log10_per_second": {"r²SCAN+rVV10": 5.8, "CCSD(T) on a cluster": 4.6, "HSE06-D3(BJ)": 5.2, "rev-vdW-DF2": 6.2, "RPBE": 4.0, "ωB97M-V on a cluster": 5.4}, "spread_in_decades": 1.6}]}]}, "notes": ["A separate search over sites and conformers found no product of this equation alone that lies more than 0.05 eV below this path's."], "states": {"about": "All of these are r²SCAN+rVV10's, unless a key names another method. An atom's number is its place in the cell, and a bonded neighbour is any atom within about 1.3 times the sum of the covalent radii, which at a saddle can be a mere contact. Energies count from the surface before the step, with any arriving gas far away. An imaginary wavenumber is from DFT's curvature along a direction that the optimiser's model gave, so its size is roughly a lower limit. Stiff vibrations are the harmonic ones above 1300 cm⁻¹, of the atoms around the reacting bonds alone. A slab's gap and edges are those of the whole thin slab at its k-points, surface states and underside included, so they aren't the material's own. Those points omit Γ, so they can overstate even the slab's gap, and serve only to compare states. Where a molecule has no bound empty level, its LUMO is a state of its box. The dipole is the whole cell's, and is positive where its positive end is on top. Bader's charges are left out where their basins were doubtful, and on a slab with covalent bonds between like atoms, where their signs can mislead. Hirshfeld's are on another scale, and are usually several times smaller. ", "in_order": [{"state": "the surface before the step", "is": "a minimum", "lengths_Å": {"Si46–O64": 1.67}, "stiff_vibrations_per_cm": [3772], "bonded_neighbours_Å": {"Si46": "O64 1.67, Si45 2.34, Si37 2.35, Si43 2.35", "O64": "H65 0.96, Si46 1.67"}, "hirshfeld_charges_e": {"Si46": 0.15, "O64": -0.3}, "gap_eV": {"r²SCAN+rVV10": 1.3, "HSE06-D3(BJ)": 1.74}, "band_edges_from_the_vacuum_eV": {"r²SCAN+rVV10": {"highest_filled": -4.56, "lowest_empty": -3.26}, "HSE06-D3(BJ)": {"highest_filled": -4.91, "lowest_empty": -3.17}}, "dipole_e_Å": 0.24}, {"state": "the first arriving gas", "is": "a molecule of HF", "lengths_Å": {"F82–H83": 0.92}, "stiff_vibrations_per_cm": [4055], "bonded_neighbours_Å": {"F82": "H83 0.92", "H83": "F82 0.92"}, "hirshfeld_charges_e": {"F82": -0.22, "H83": 0.22}, "homo_lumo_gap_eV": {"r²SCAN+rVV10": 9.72, "HSE06-D3(BJ)": 10.73}}, {"state": "the second arriving gas", "is": "a molecule of HF", "lengths_Å": {"F84–H85": 0.92}, "stiff_vibrations_per_cm": [4055], "bonded_neighbours_Å": {"F84": "H85 0.92", "H85": "F84 0.92"}, "hirshfeld_charges_e": {"F84": -0.22, "H85": 0.22}, "homo_lumo_gap_eV": {"r²SCAN+rVV10": 9.72, "HSE06-D3(BJ)": 10.73}}, {"state": "the adsorbed complex", "is": "a minimum off the path, the lowest that was found with the gas whole, which may lie at another site", "energy_eV": -1.69, "lengths_Å": {"F84–H83": 3.34, "F82–H83": 1.02, "F84–H85": 1.02, "H85–O64": 1.38, "H83–O70": 1.39}, "stiff_vibrations_per_cm": [2284, 2322, 3679], "bonded_neighbours_Å": {"O64": "H65 0.97, Si46 1.72", "O70": "H71 0.98, Si49 1.70", "F82": "H83 1.02", "H83": "F82 1.02", "F84": "H85 1.02", "H85": "F84 1.02"}, "hirshfeld_charges_e": {"O64": -0.21, "O70": -0.22, "F82": -0.17, "H83": 0.12, "F84": -0.16, "H85": 0.12}, "gap_eV": {"r²SCAN+rVV10": 1.3, "HSE06-D3(BJ)": 1.74}, "dipole_e_Å": -0.12}, {"state": "the path's start", "is": "a minimum", "energy_eV": -1.25, "lengths_Å": {"Si46–F82": 4.16, "F84–H83": 1.46, "O64–H85": 1.26, "F82–H83": 0.97, "F84–H85": 1.08, "Si46–O64": 1.74}}, {"state": "the saddle", "is": "a saddle", "energy_eV": -0.66, "lengths_Å": {"Si46–F82": 2.22, "F84–H83": 1.04, "O64–H85": 1.0, "F82–H83": 1.26, "F84–H85": 1.6, "Si46–O64": 1.84}, "angles_deg": {"H83–F82–Si46": 112, "O64–Si46–F82": 73, "F82–H83–F84": 163, "H85–F84–H83": 77, "F84–H85–O64": 160, "Si46–O64–H85": 117}, "stiff_vibrations_per_cm": [1712, 2084, 2825, 3098], "bonded_neighbours_Å": {"Si46": "O64 1.84, F82 2.22, Si43 2.35, Si37 2.38, Si45 2.39", "O64": "H85 1.00, H65 1.01, Si46 1.84", "F82": "H83 1.26, Si46 2.22", "H83": "F84 1.04, F82 1.26", "F84": "H83 1.04", "H85": "O64 1.00"}, "hirshfeld_charges_e": {"Si46": 0.18, "O64": -0.15, "F82": -0.2, "H83": 0.11, "F84": -0.2, "H85": 0.14}, "gap_eV": {"r²SCAN+rVV10": 1.32, "HSE06-D3(BJ)": 1.75}, "dipole_e_Å": 0.05}, {"state": "the path's end", "is": "a minimum", "energy_eV": -1.75, "lengths_Å": {"Si46–F82": 1.64, "F84–H83": 1.03, "O64–H85": 0.99, "F82–H83": 2.53, "F84–H85": 2.97, "Si46–O64": 3.89}, "stiff_vibrations_per_cm": [1343, 1670, 2127, 3370, 3756], "bonded_neighbours_Å": {"Si46": "F82 1.64, Si37 2.33, Si45 2.34, Si43 2.36", "O64": "H65 0.97, H85 0.99", "F82": "Si46 1.64", "H83": "F84 1.03", "F84": "H83 1.03", "H85": "O64 0.99"}, "hirshfeld_charges_e": {"Si46": 0.16, "O64": -0.2, "F82": -0.18, "H83": 0.12, "F84": -0.19, "H85": 0.13}, "gap_eV": {"r²SCAN+rVV10": 1.29, "HSE06-D3(BJ)": 1.73}, "dipole_e_Å": -0.05}, {"state": "the surface after the step", "is": "a minimum", "lengths_Å": {"Si46–F82": 1.63}, "bonded_neighbours_Å": {"Si46": "F82 1.63, Si45 2.34, Si37 2.35, Si43 2.35", "F82": "Si46 1.63"}, "hirshfeld_charges_e": {"Si46": 0.17, "F82": -0.2}, "gap_eV": {"r²SCAN+rVV10": 1.3, "HSE06-D3(BJ)": 1.74}, "band_edges_from_the_vacuum_eV": {"r²SCAN+rVV10": {"highest_filled": -4.76, "lowest_empty": -3.46}, "HSE06-D3(BJ)": {"highest_filled": -5.12, "lowest_empty": -3.38}}, "dipole_e_Å": 0.11}, {"state": "the first leaving gas", "is": "a molecule of HF", "lengths_Å": {"F84–H83": 0.92}, "stiff_vibrations_per_cm": [4052], "bonded_neighbours_Å": {"H83": "F84 0.92", "F84": "H83 0.92"}, "hirshfeld_charges_e": {"H83": 0.22, "F84": -0.22}, "homo_lumo_gap_eV": {"r²SCAN+rVV10": 9.71, "HSE06-D3(BJ)": 10.72}}, {"state": "the second leaving gas", "is": "a molecule of H₂O", "lengths_Å": {"O64–H85": 0.96}, "stiff_vibrations_per_cm": [1634, 3778, 3881], "bonded_neighbours_Å": {"O64": "H85 0.96, H65 0.96", "H85": "O64 0.96"}, "hirshfeld_charges_e": {"O64": -0.31, "H85": 0.15}, "homo_lumo_gap_eV": {"r²SCAN+rVV10": 7.2, "HSE06-D3(BJ)": 7.96}}]}, "structures": {"about": "Positions in Å of the reacting groups and the atoms that hold them, with the vacuum along +z. The minima and saddles are r²SCAN+rVV10's. The slab is periodic in its plane, so two bonded atoms may be printed a cell apart.", "the path's start": "Si37 5.84 5.54 13.64; Si43 1.90 5.56 13.77; Si45 3.84 2.23 13.87; Si46 3.90 4.53 14.45; O64 4.08 4.86 16.14; H65 4.54 5.70 16.34; F82 3.62 2.11 17.82; H83 3.11 2.94 17.85; F84 2.37 4.17 17.58; H85 3.13 4.58 16.94", "the saddle": "Si37 5.75 5.49 13.70; Si43 1.89 5.55 13.83; Si45 3.88 2.22 13.85; Si46 3.81 4.47 14.64; O64 4.20 5.25 16.26; H65 4.73 6.12 16.26; F82 2.64 3.37 16.17; H83 2.25 4.13 17.10; F84 2.11 4.96 17.72; H85 3.44 5.32 16.92", "the path's end": "Si37 5.80 5.55 13.75; Si43 1.91 5.51 13.85; Si45 3.85 2.18 13.76; Si46 3.90 4.40 14.47; O64 2.62 5.73 17.90; H65 3.54 5.69 17.59; F82 4.08 4.34 16.10; H83 2.13 4.46 17.70; F84 1.76 3.51 17.56; H85 2.22 6.44 17.34"}, "notes_on_the_results": {"doubts": ["The path's start lies 0.45 eV above the adsorbed complex. No path up to it was converged, so a higher saddle may lie there."]}, "run_times": ["search for the step's paths with the learned potential PET-MAD and D3(BJ) (85 atoms): 2,464 s on 16 vCPUs (AMD EPYC).", "starts for a second search with the learned potential PET-MAD and D3(BJ) (85 atoms): 302 s on 8 vCPUs (AMD EPYC).", "searches for saddles and their ends with a learned potential, and not DFT (85 atoms): 97 s on one shared H100.", "single points on a second search's paths with the learned potential PET-MAD and D3(BJ) (85 atoms): 88 s on 4 vCPUs (AMD EPYC).", "search for the lowest product with the learned potential PET-MAD and D3(BJ), 2 runs (83 to 85 atoms): 169 to 242 s each on 16 vCPUs (AMD EPYC, Intel Xeon).", "first guesses at the step's saddles with the learned potential PET-MAD and D3(BJ) (83 atoms): 355 s on 16 vCPUs (AMD EPYC).", "relaxations with a learned potential, and not DFT (80 atoms): 21 s on one shared H100.", "checks of the proposed structures with the learned potential PET-MAD and D3(BJ) (83 atoms): 23 s on 8 vCPUs (AMD EPYC).", "search for adsorbed complexes with the learned potential PET-MAD and D3(BJ), 2 runs (85 atoms): 548 to 710 s each on 16 vCPUs (AMD EPYC).", "single points of a molecule or a capped cluster in HSE06-D3(BJ), ωB97M-V, r²SCAN+rVV10, in a triple-zeta basis, in PySCF, 8 runs (2 to 19 atoms): 8 to 135 s each on 8 vCPUs (AMD EPYC).", "CCSD(T) of a molecule or a capped cluster in a triple-zeta basis, with MP2 in a quadruple-zeta one, in PySCF, 5 runs (2 to 15 atoms): 6 to 93 s each on 8 vCPUs (AMD EPYC).", "CCSD(T) of a molecule or a capped cluster in a triple-zeta basis, with MP2 in a quadruple-zeta one, in PySCF, 3 runs (19 atoms): 303 to 336 s each on 16 vCPUs (AMD EPYC, Intel Xeon)."]}